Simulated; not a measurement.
{"formula": "PaSbTe", "space_group": "P4/nmm", "property": "magnetic ground state among collinear orders", "method": {"name": "r²SCAN+rVV10", "program": "dft", "known_error": "On compounds of Ce, Yb and the actinides in our tests, it told rightly whether a magnet has a net moment or is an antiferromagnet in 29 of 41, and gave moments to 30 of 43 that have no magnetic order. Its competing phases and elements may have used any of our builds. Put on one zero, their energies agreed within 0.13 meV per atom in nine of ten, but about one magnetic run in fifty ended in another state."}, "notes": ["The moments are spins alone, and a site's is that within a sphere whose radius is about 0.4 of its atom's shortest bond.", "The values with spin–orbit coupling rest on a further run, with no atom moved and the spins started along c. All the others leave it out.", "Few compounds of Pa have been made, so a missing competing phase is likelier than usual.", "A partly filled 5f shell has several states in r²SCAN, and a calculation can end in one that is up to 0.1 eV per atom above the lowest, with another gap and another ranking of the magnetic orders. In our tests, r²SCAN's volumes for metals with moments on uranium, plutonium or americium ran from 6% too small to 15% too large.", "DFT can miss strong correlation in the 5f bands of protactinium, so the real states at the Fermi level may be quite different.", "r²SCAN+rVV10 can give a metal moments that are too large, or that the real one lacks, and can choose the wrong order."], "caution": "Some of these results are doubtful; see the notes after them.", "structure": {"origin_choice": 2, "cell": {"a": 4.346, "c": 9.059}, "sites": [["Pa", "2c", 0.25, 0.25, 0.2656], ["Sb", "2a", 0.75, 0.25, 0], ["Te", "2c", 0.25, 0.25, 0.6297]], "relaxed_in": "r²SCAN+rVV10", "starting_structure": "a guess, made by putting other elements into another crystal's structure, and relaxing or resizing it with learned potentials"}, "values": {"magnetic_order": "antiferromagnetic", "kind_of_order_is_decided_in_this_method": true, "net_moment_μB_per_formula_unit": 0.0, "site_moments_μB": {"Pa": [1.2, -1.2]}, "with_spin_orbit": {"sizes_of_spin_moments_μB": {"Pa": 1.05}}, "without_it_on_the_same_k_points": {"sizes_of_spin_moments_μB": {"Pa": 1.23}}, "list_of_orders": [{"order": "the ground state's order (spins opposed in half of the Pa–Pa pairs at 4.33 Å, half at 5.27 Å, half at 5.74 Å and all at 6.13 Å)", "energy_meV_per_magnetic_atom": -12.1}, {"order": "spins opposed in none of the Pa–Pa pairs at 4.33 Å, all at 5.27 Å, none at 5.74 Å and none at 6.13 Å", "energy_meV_per_magnetic_atom": -3.1}, {"order": "parallel spins", "energy_meV_per_magnetic_atom": 0}, {"order": "spins opposed in none of the Pa–Pa pairs at 4.33 Å, none at 5.27 Å, all at 5.74 Å and none at 6.13 Å", "energy_meV_per_magnetic_atom": 11.1}]}, "ground_state": {"method": "r²SCAN+rVV10", "program": "dft", "energy_above_hull_meV_per_atom": 0}, "notes_on_the_results": {"notes": ["By their coarse meshes of k-points, the list's energies can be several meV off.", "The moments on protactinium are the spins alone, without the orbital moment, which opposes the spin and is usually as large or larger. The real moments on protactinium, and their order, may be quite different, and in many such metals they vanish.", "Spins are opposed in half of the Pa–Pa pairs at 4.35 Å and in half at 5.24 Å. The spins form (100) layers 2.2 Å apart, two up and two down. The pairs that Te bridges at over 140° are Pa–Te–Pa at 6.15 Å (146°), all opposed.", "This is the lowest state found from seven collinear starts. The list's distances and energies, per Pa, are from rougher runs with fewer k-points, on the structure to which parallel spins first relaxed. With the two compared states relaxed and with the full k-points, this state lies 19.5 meV per Pa below parallel spins. The list leaves out further states, from +16.1 up.", "Parallel spins gain 10.1 meV per Pa by a distortion that changes the crystal's symmetry, to which an opposed order led, and the comparison allows for that. Much of that gain may come from another filling of the f orbitals, and not from the atoms' moves.", "In its magnetic order, a distortion strains the crystal by up to 2.3%, which is averaged out in the structure that is given."]}}